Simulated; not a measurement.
{"formula": "Mg3TeSe2", "space_group": "Cc", "property": "vacancy", "of": {"defect": "Mg vacancy", "site": ["Mg", "4a", 0.031, 0.4057, 0.0222], "charge": 0}, "method": {"name": "r²SCAN+rVV10 supercell, relaxed in a fixed cell", "program": "dft", "known_error": "In 25 pure metals the vacancy's energy was 0.3 eV from the measured one on average and up to 1.1 eV off, and five vacancies other than O's in compounds with a gap were 0.2 to 1.1 eV too low; no alloy or metallic compound was checked, and of magnetic compounds only two oxides, whose O vacancies were 0.3 and 0.9 eV too high."}, "notes": ["It is in a supercell of 60 atoms that repeats every 12.2 Å.", "In the compound the chemical potential of Mg is at most its element's, and wherever it is lower, the vacancy costs less by as much.", "Only the neutral defect was calculated, though in a crystal with a gap a charged one may cost less.", "An element's sites are numbered in the order in which the structure lists them.", "The values leave out spin–orbit coupling.", "The remaining notes are on the crystal's structure and ground state.", "The gap in r²SCAN+rVV10 is typically 20 to 30% too narrow, by our tests.", "With spin–orbit coupling a gap in r²SCAN+rVV10 is usually too narrow, so it needn't be nearer the real one than the gap without."], "values": {"formation_energy_with_its_atom_put_in_its_element_eV": 4.58, "element_as": "hcp Mg (space group P6_3/mmc)", "change_of_net_moment_muB": 0.0}, "structure": {"cell": {"a": 7.461, "b": 12.939, "c": 7.452, "beta": 109.3}, "sites": [["Mg", "4a", 0, 0.0824, 0], ["Mg", "4a", 0.0262, 0.239, 0.5018], ["Mg", "4a", 0.031, 0.4057, 0.0222], ["Te", "4a", 0.3934, 0.086, 0.1308], ["Se", "4a", 0.3928, 0.2544, 0.6339], ["Se", "4a", 0.3947, 0.4175, 0.1332]], "relaxed_in": "r²SCAN+rVV10", "starting_structure": "a calculated one from the Alexandria database"}, "ground_state": {"method": "r²SCAN+rVV10", "program": "dft", "energy_above_hull_meV_per_atom": 27, "magnetic_order": "none"}, "notes_on_the_results": {"notes": ["Of the sites that DFT relaxed, the cheapest is Mg3. With no atom moved, it would take 5.33 eV in a run without spin, and perhaps far less with spin.", "Relaxing moves the nearest atoms: 2 Se by 0.05 Å inwards on average; 2 Te by 0.35 to 0.73 Å inwards. The only distance that shortens by 0.4 Å or more, to under 3.6 Å, is Te–Te, from 4.34 to 2.82 Å.", "The crystal's gap in r²SCAN+rVV10 is 2.95 eV, and the vacancy leaves 2.0 electrons in it, about 0.4 eV above the valence band, and 2.0 empty states in it, about 1.6 eV above the valence band. Further filled levels lie up to about 0.3 eV above the valence band.", "A learned potential (PET-OMat) gave DFT its first guesses, and found no other low minimum by pushing the atoms around this vacancy. From the undistorted crystal, DFT reached the same energy. 12 further starting structures for DFT had a new bond between two of the vacancy's anions. Those gave no clearly lower form. Also relaxed: Mg3 from a starting structure with bonded anions, 0.41 eV higher (its largest move is Se's 1.15 Å, its shortest new contact is Se–Te at 2.62 Å and its highest filled level lies about 0.5 eV above the valence band); Mg2 from a starting structure with bonded anions, 0.43 eV higher (its largest move is Te's 1.21 Å, its shortest new contact is Se–Te at 2.63 Å and its highest filled level lies about 0.4 eV above the valence band); Mg3 from a starting structure with bonded anions, 0.47 eV higher (its largest move is Te's 1.13 Å, its shortest new contact is Se–Te at 2.65 Å and its highest filled level lies about 0.6 eV above the valence band); Mg1 from a starting structure with bonded anions, 0.48 eV higher; Mg2 from a starting structure with bonded anions, 0.54 eV higher; Mg3 from a starting structure with bonded anions, 0.57 eV higher; Mg2 from a starting structure with bonded anions, 0.65 eV higher; Mg1 from a starting structure with bonded anions, 0.66 eV higher; Mg1 from its first guess, 0.68 eV higher; Mg2 from its first guess, 0.69 eV higher; Mg1 from a starting structure with bonded anions, 0.79 eV higher; Mg1 from a starting structure with bonded anions, 1.26 eV higher; and 1 more."]}, "run_times": {"this_property": ["The learned potential PET-OMat, relaxations of a supercell with a vacancy (59 atoms, 3 defect positions): 66 s on 16 vCPUs (AMD EPYC).", "r²SCAN+rVV10 relaxation in a fixed cell, 18 runs (6 k-points): from 41 s (60 atoms, 4 steps) to 3.0 min (59 atoms, 10 steps) on 16 vCPUs, summing to 27 min.", "r²SCAN+rVV10 single point, 37 runs (59 atoms): from 32 s to 3.0 min (both of those: 6 k-points, spin-polarised) on 16 vCPUs, summing to 45 min.", "r²SCAN+rVV10 single point, 3 runs: from 8 s (12 atoms, 30 k-points) to 60 s (59 atoms, 6 k-points) on 4 vCPUs, summing to 91 s.", "r²SCAN+rVV10 single point, 2 runs (59 atoms, 6 k-points, spin-polarised): 56 to 71 s each on 16 vCPUs.", "r²SCAN+rVV10 relaxation in a fixed cell (59 atoms, 6 k-points, 12 steps): 1.7 min on 16 vCPUs (AMD EPYC).", "Together these used 21 vCPU-hours.", "Its runs, timed or not, include those on the perfect crystal, but not any shared ones behind its element's energy."]}}